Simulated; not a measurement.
{"formula": "Ti2Te2O5F5", "space_group": "P2_1/m", "property": "effective masses", "method": {"name": "r²SCAN+U+rVV10 without spin–orbit coupling or phonons, as the bare bands' conductivity masses, averaged over each edge's carriers at 300 K", "program": "The DFT code and BoltzTraP2 26.3.1"}, "notes": ["A carrier's mass is the harmonic mean over directions.", "The distance to the next band is the least at one k-point, among the states within 0.1 eV of the edge.", "A density-of-states mass is that of one band with both spins which would hold as many carriers.", "The moments are held in their order, which a real crystal may have lost at 300 K. Another order, even of nearly the same energy, can halve or double a heavy mass.", "Values are capped at 50 mₑ. A heavier mass is only rough, and the interpolation's noise can make it far too light.", "These masses can depend strongly on the U, and with the same U two codes differed by a quarter in one of our tests. Real carriers in such a crystal may hop as small polarons, which are left out.", "Coordinates of k are in the reciprocal axes of the conventional cell.", "The remaining notes are on the crystal's structure and ground state.", "r²SCAN+U+rVV10 can choose the wrong magnetic order, or give one to a crystal that really has none.", "A U can give moments to a compound with one d electron that really has none, as it does the metal SrVO₃, and VO₂, whose ions really pair.", "With a U, an order of the d orbitals can distort a crystal far more than it really does."], "caution": "Some of these results are doubtful; see the notes after them.", "structure": {"cell": {"a": 6.646, "b": 15.861, "c": 7.429, "beta": 91.97}, "sites": [["Ti", "4f", 0.2469, 0.1301, 0.4892], ["Ti", "4f", 0.2504, 0.1288, 0.9917], ["Te", "4f", 0.2255, 0.6342, 0.273], ["Te", "4f", 0.2725, 0.6326, 0.7439], ["O", "2e", 0.6919, 0.25, 0.7442], ["O", "2e", 0.7868, 0.25, 0.2304], ["O", "4f", 0.0178, 0.6433, 0.0913], ["O", "4f", 0.0534, 0.6459, 0.4669], ["O", "4f", 0.4502, 0.6368, 0.5547], ["O", "4f", 0.4747, 0.6324, 0.9304], ["F", "2e", 0.2727, 0.25, 0.5485], ["F", "2e", 0.2848, 0.25, 0.939], ["F", "4f", 0.1712, 0.1592, 0.2302], ["F", "4f", 0.2227, 0.016, 0.4443], ["F", "4f", 0.223, 0.0176, 0.04], ["F", "4f", 0.3293, 0.1036, 0.7503]], "relaxed_in": "r²SCAN+U+rVV10 (U = 1.4 eV on Ti)", "starting_structure": "a calculated one from the Materials Project"}, "values": {"electron_mass_mₑ": 14, "electron_masses_by_direction_mₑ": {"at 6° from the normal to the bc plane": 8.0, "at 6° from c": 21, "along b": 24}, "electron_mass_within_layers_mₑ": 12, "electron_density_of_states_mass_mₑ": 9.2, "effective_density_of_conduction_states_at_300_K_per_cm3": 7e+20, "conduction_bottom_at": "zone-boundary point k = (0, 0, 0.5)", "distance_to_the_next_conduction_band_of_its_spin_eV": 0.0, "distance_to_the_conduction_bottom_of_the_other_spin_eV": 0.03, "hole_mass_mₑ": 8.6, "hole_masses_by_direction_mₑ": {"at 11° from [10−1]": 5.2, "at 4° from [101]": 6.5, "along b": "over 50"}, "hole_mass_within_layers_mₑ": 5.7, "hole_density_of_states_mass_mₑ": 6.0, "effective_density_of_valence_states_at_300_K_per_cm3": 3.7e+20, "valence_top_at": "zone-boundary point k = (0.5, 0, −0.5)", "distance_to_the_next_valence_band_of_its_spin_eV": 0.0, "distance_to_the_valence_top_of_the_other_spin_eV": 2.27}, "ground_state": {"method": "r²SCAN+U+rVV10", "program": "dft", "energy_above_hull_meV_per_atom": 50, "magnetic_order": "ferromagnetic", "kind_of_order_is_decided_in_this_method": false}, "notes_on_the_results": {"notes": ["Holes, whose edge lies at the zone-boundary point k = (0.5, 0, −0.5): 5.15 mₑ at 11° from [10−1], 6.48 at 4° from [101] and 2100 along b, with a harmonic mean of 8.59. Within the layers the mass runs from 5.15 mₑ at 11° from [10−1] to 6.48 at 4° from [101], with a harmonic mean of 5.74. Their density-of-states mass, that of one band with both spins which would hold as many carriers as all their valleys do, is 5.97 mₑ. Two bands of one spin meet at the edge, to within 5 meV. The other spin's edge lies about 2.27 eV lower.", "HSE06 puts the valence top at zone-boundary point k = (0.5, 0.5, −0.5), so the holes' masses may differ from these.", "The gap of these bands, 1.04 eV, is well under HSE06's, 1.96, but HSE06 can overstate the gaps of such compounds, so either may be the nearer.", "The remaining notes are on the crystal's structure and ground state.", "The crystal's relaxation began in space group Pnma with 56 atoms in the primitive cell, and didn't keep that symmetry.", "The magnetic order is undecided, since the lowest states are too close to rank with confidence.", "The gap depends on the order: in r²SCAN+U+rVV10 and on the same k-points, another state, with opposed spins and no net moment, has a gap that is 0.08 eV wider."], "on_the_method": {"known_error": "We have no test on magnets or on bands as narrow as its electrons' and holes', whose masses depend strongly on the functional and the U, and whose real carriers often hop as small polarons."}}, "run_times": {"this_property": ["r²SCAN+U+rVV10 single point with band energies, 6 runs (56 atoms, 56 k-points, spin-polarised): from 27 s (bands at 1 k-point) to 5.1 min (bands at 320 k-points) on 16 vCPUs (AMD EPYC), summing to 14 min.", "BoltzTraP2, band interpolation and Boltzmann transport (56 atoms, 28 bands, 201 irreducible k-points): 5 s on 4 vCPUs (AMD EPYC).", "Together these used 3.8 vCPU-hours."]}}